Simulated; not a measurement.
{"formula": "ScMg2ZrCu2Au2", "space_group": "P-4m2", "property": "Mössbauer parameters", "of": {"nucleus": "197Au"}, "method": {"name": "r²SCAN", "program": "dft", "known_error": "Those of linear gold(I) were 11 to 38% too small, and those of square-planar gold(III) up to 1.9 mm/s off, most of all where the measured one is near zero."}, "notes": ["Spin–orbit coupling is left out, which can move the gradients at and beside Au. In our tests it moved some heavy elements' by next to nothing, and Bi's in Bi₂Se₃ by over half.", "The line was fitted to shifts from −1.47 to +2.45 mm/s, so one outside that range may be further off."], "values": {"sites": {"Au": {"isomer_shift_mm_per_s": null, "quadrupole_splitting_mm_per_s": -0.42, "Vzz_1e21_V_per_m2": -3.75, "asymmetry": 0.56, "Vzz_axis": "at right angles to c"}}}, "structure": {"cell": {"a": 4.619, "c": 6.508}, "sites": [["Sc", "1a", 0, 0, 0], ["Mg", "1b", 0.5, 0.5, 0], ["Mg", "1d", 0, 0, 0.5], ["Zr", "1c", 0.5, 0.5, 0.5], ["Cu", "2g", 0, 0.5, 0.2557], ["Au", "2g", 0, 0.5, 0.7487]], "relaxed_in": "r²SCAN", "starting_structure": "a calculated one from the Open Quantum Materials Database"}, "ground_state": {"method": "r²SCAN", "program": "dft", "energy_above_hull_meV_per_atom": 29, "magnetic_order": "none"}, "notes_on_the_results": {"notes": ["The parameters are for atoms at rest. Velocities are for the γ ray of 77.3 keV. The splitting has the sign of eQVzz, for the ground level's tabulated quadrupole moment Q of +547 mb (Stone, IAEA, INDC(NDS)-0833, 2021).", "At Au the isomer shift comes out as +5.81 mm/s.", "By Löwdin's projections in the DFT code, Au's d orbitals hold 9.63 electrons, and dxy + dx²−y² − (dxz + dyz)/2 − dz² is +0.02, with z along the axis of Vzz. These counts move charge from anions to cations, so they compare only between sites with like neighbours, and to about 0.03 electron. A positive imbalance makes Vzz more positive, but uneven p orbitals, which aren't counted, often outweigh it.", "The isomer shift is against a source in Pt, from the density at the nucleus by a straight line that is fitted to the measured shifts of 12 sites. It misses those by nearly a fifth of their range, so the shift isn't given as a value."]}, "run_times": {"this_property": ["r²SCAN single point with electric field gradients (8 atoms, 2,916 k-points): 4.5 min on 4 vCPUs (Intel Xeon).", "r²SCAN single point with electric field gradients on a coarser k-mesh as a check (8 atoms, 1,372 k-points): 1.7 min on 4 vCPUs (Intel Xeon).", "r²SCAN single point (8 atoms, 640 k-points): 39 s on 4 vCPUs (AMD EPYC).", "Together these used 27 vCPU-minutes."]}}